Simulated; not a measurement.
{"formula": "Hf5RuRh4", "space_group": "P4/mmm", "property": "plasma frequency and Fermi velocity", "method": {"name": "r²SCAN", "program": "The DFT code and BoltzTraP2 26.3.1", "known_error": "In our tests on 28 metals, its plasma frequencies missed the measured ones by 13% in the median and were mostly too high, most of all in the magnets Fe and FeSn, at 1.7 and 2.6 times the measured."}, "notes": ["BoltzTraP2 interpolated the bands from 5166 irreducible k-points. The sums over the Fermi surface are at 300 K, without spin–orbit coupling. The plasma frequency is Drude's, unscreened. All electrons are taken to have one mean free path λ, which isn't calculated. Correlations that make electrons heavier are left out."], "structure": {"cell": {"a": 3.23, "c": 16.432}, "sites": [["Hf", "1a", 0, 0, 0], ["Hf", "2g", 0, 0, 0.2009], ["Hf", "2g", 0, 0, 0.4013], ["Ru", "1d", 0.5, 0.5, 0.5], ["Rh", "2h", 0.5, 0.5, 0.1016], ["Rh", "2h", 0.5, 0.5, 0.3018]], "relaxed_in": "r²SCAN", "starting_structure": "a calculated one from the Alexandria database"}, "values": {"plasma_frequency_eV": 5.56, "rms_fermi_velocity_1e5_m_per_s": 5.07, "resistivity_times_mean_free_path_1e-16_ohm_m2": 8.52, "lowest_plasma_frequency_eV": 5.2, "highest_plasma_frequency_eV": 5.74, "resistivity_times_mean_free_path_along_best_axis_1e-16_ohm_m2": 8.03, "resistivity_times_mean_free_path_along_worst_axis_1e-16_ohm_m2": 9.69}, "ground_state": {"method": "r²SCAN", "program": "dft", "energy_above_hull_meV_per_atom": 58, "magnetic_order": "none"}, "notes_on_the_results": {"notes": ["The plasma frequency is 5.74 eV in the ab plane and 5.20 along c, with a root mean square of 5.56. On their own k-mesh, these sums have 0.79 states per eV and atom at the Fermi level.", "The resistivity times λ is 8.03 × 10⁻¹⁶ Ω m² in the ab plane and 9.69 along c, with a harmonic mean of 8.52."]}, "run_times": {"this_property": ["r²SCAN single point with band energies (10 atoms, 288 k-points, bands at 56 k-points): 31 s on 4 vCPUs (Intel Xeon).", "r²SCAN single point with band energies, 15 runs (10 atoms, 288 k-points): from 15 s (bands at 304 k-points) to 98 s (bands at 1,033 k-points) on 16 vCPUs, summing to 8.8 min.", "BoltzTraP2, band interpolation and Boltzmann transport, 5 runs (10 atoms): from 8 s (10 bands, 56 irreducible k-points) to 39 s (10 bands, 1,965 irreducible k-points) on 4 vCPUs (AMD EPYC), summing to 84 s.", "BoltzTraP2, band interpolation and Boltzmann transport (10 atoms, 10 bands, 5,166 irreducible k-points): 2.7 min on 32 vCPUs (AMD EPYC).", "Together these used 3.9 vCPU-hours."]}}